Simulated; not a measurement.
{"formula": "CaRuO4", "space_group": "I4_1/amd", "property": "orbital make-up of the electronic states", "method": {"name": "r²SCAN, with Löwdin's projections of the states", "program": "our DFT code", "known_error": "In our tests on 61 crystals, our DFT code and VASP agreed within 0.05 eV on a centre and 1 point on a share nine times in ten, but another choice of orbitals often changes a share by 10 to 60% of itself, and typically moves a centre by 0.1 eV, or by 0.3 for an early metal's d and 0.7 for a metal's p."}, "notes": ["Our DFT code projects the states on free atoms' orbitals, made orthogonal by Löwdin's method, and our own script averages over energy, so counts and shares are approximate.", "A shell's centre is the mean energy of the middle 80% of its filled states, over all its element's atoms, and its marks are the means around their 10% and 90% points. Its count includes its share of the bonds, so a formally empty shell has one too.", "What a shell has below the lowest energy that is counted, as in the 2s bands of N, O and F, is left out, so its count can be short.", "Energies are from the valence-band top, and states are counted down to −12 eV. A shell may have gaps between its marks, so its centre is a mean and needn't be a level. Weight in a distant band can pull a mark far out, and the centre too.", "The shares of the highest filled and the lowest empty state are means over any states that are degenerate with them. Those within 0.3 eV can differ, since a flatter band nearby can outweigh that state.", "The rest of the states lies in shells that aren't named, such as most elements' outer s, or in no orbital, as between the atoms. Most metals' empty p shells aren't projected on, so their neighbours' counts and shares take in part of that weight.", "The empty d shell of Ca is projected on for the shares, and not for the counts.", "The d shell of Ca is wide enough to take in part of the neighbours' states, so its weight in the filled states can be too high.", "The remaining notes are on the crystal's structure and ground state.", "r²SCAN can choose the wrong magnetic order, or give one to a crystal that really has none."], "caution": "The crystal's structure or ground state is in some doubt; see the notes after the results.", "structure": {"origin_choice": 2, "cell": {"a": 7.367, "c": 6.514}, "sites": [["Ca", "4a", 0, 0.75, 0.125], ["Ru", "4b", 0, 0.25, 0.375], ["O", "16h", 0, 0.0651, 0.2021]], "relaxed_in": "r²SCAN", "starting_structure": "a calculated one from the Alexandria database"}, "values": {"filled_shells": {"Ru 4d": {"electrons_per_atom": 5.4, "centre_eV": -5.84, "lower_mark_eV": -7.0, "upper_mark_eV": -1.0}, "O 2p": {"electrons_per_atom": 4.8, "centre_eV": -3.93, "lower_mark_eV": -6.6, "upper_mark_eV": -1.8}}, "shares_within_0.3_eV_of_the_valence_band_top_percent": {"O 2p": 56, "Ru 4d": 39, "Ca 3d": 2, "the rest": 3}, "shares_within_0.3_eV_of_the_conduction_band_bottom_percent": {"Ru 4d": 49, "O 2p": 45, "Ca 3d": 2, "the rest": 4}, "shares_of_the_highest_filled_state_percent": {"O 2p": 62, "Ru 4d": 36, "the rest": 2}, "shares_of_the_lowest_empty_state_percent": {"O 2p": 47, "Ru 4d": 46, "Ca 3d": 5, "the rest": 1}}, "ground_state": {"method": "r²SCAN", "program": "our DFT code", "energy_above_hull_meV_per_atom": 57, "magnetic_order": "antiferromagnetic"}, "notes_on_the_results": {"notes": ["The remaining notes are on the crystal's structure and ground state.", "Another structure of this formula, one from OQMD in space group Pbcn, lies 53 meV per atom below the crystal.", "Without a U, the gap in r²SCAN of a compound with moments on an open d shell can be several times too narrow.", "The ground state leaves out spin–orbit coupling, which is strong on Ru, and can change or remove the moments, and with them the order and any gap."]}, "run_times": {"this_property": ["Our DFT code, r²SCAN single point with density of states, 2 runs (12 atoms, 5×5×5 k-mesh, 12×12×12 k-mesh for the density of states, spin-polarised): 37 to 38 s each on 16 vCPUs (AMD EPYC).", "Of these, the runs added for the analysis of the shells (methods run: r²SCAN) used 10 vCPU-minutes.", "Of these, the runs added for the analysis of the band edges (methods run: r²SCAN) used 9.9 vCPU-minutes.", "A calculation may also rest on runs that weren't added for it."]}}